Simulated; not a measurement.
{"formula": "TaRh2", "space_group": "Pnma", "property": "vacancy", "of": {"defect": "Rh vacancy", "site": ["Rh", "4c", 0.0604, 0.25, 0.7822], "charge": 0}, "method": {"name": "r²SCAN supercell, relaxed in a fixed cell", "program": "dft", "known_error": "In 25 pure metals the vacancy's energy was 0.3 eV from the measured one on average and up to 1.1 eV off; no alloy or metallic compound was checked, and of magnetic compounds only two oxides, whose O vacancies were 0.3 and 0.9 eV too high."}, "notes": ["It is in a supercell of 48 atoms that repeats every 9.7 Å.", "In the compound the chemical potential of Rh is at most its element's, and wherever it is lower, the vacancy costs less by as much.", "An element's sites are numbered in the order in which the structure lists them.", "The values leave out spin–orbit coupling."], "caution": "The crystal's structure or ground state is in some doubt; see the notes after the results.", "structure": {"cell": {"a": 5.38, "b": 4.19, "c": 8.043}, "sites": [["Ta", "4c", 0.1756, 0.25, 0.1078], ["Rh", "4c", 0.0604, 0.25, 0.7822], ["Rh", "4c", 0.1588, 0.25, 0.4344]], "relaxed_in": "r²SCAN", "starting_structure": "a calculated one from the Materials Project"}, "values": {"formation_energy_with_its_atom_put_in_its_element_eV": 2.17, "the_same_with_no_atom_moved_eV": 2.46, "element_as": "fcc Rh (space group Fm-3m)", "change_of_net_moment_muB": 0.0}, "ground_state": {"method": "r²SCAN", "program": "dft", "energy_above_hull_meV_per_atom": 12, "magnetic_order": "none"}, "notes_on_the_results": {"notes": ["Of the sites that DFT relaxed, the cheapest is Rh1.", "Relaxing moves the nearest atoms: 5 Ta by 0.01 to 0.14 Å inwards; 7 Rh by 0.03 Å inwards on average.", "A learned potential (PET-OMat) gave DFT its first guesses, and found no other low minimum by pushing the atoms around this vacancy. Also relaxed: Rh2, 0.01 eV higher (its largest move is Rh's 0.19 Å).", "The remaining notes are on the crystal's structure and ground state.", "The crystal lies 12 meV per atom above another structure of this formula, one from our own calculations in space group I4_1/amd."]}, "run_times": {"this_property": ["The learned potential PET-OMat, relaxations of a supercell with a vacancy (47 atoms, 2 defect positions): 31 s on 16 vCPUs (AMD EPYC).", "r²SCAN relaxation in a fixed cell, 3 runs (3×3×3 k-mesh): from 43 s (47 atoms, 4 steps) to 63 s (47 atoms, 5 steps) on 16 vCPUs (AMD EPYC), summing to 2.7 min.", "r²SCAN single point, 9 runs: from 16 s (12 atoms, 864 k-points) to 3.4 min (47 atoms, 6×6×6 k-mesh) on 16 vCPUs (AMD EPYC), summing to 14 min.", "r²SCAN single point (12 atoms, 108 k-points): 12 s on 4 vCPUs (AMD EPYC).", "Together these used 4.5 vCPU-hours.", "Its runs, timed or not, include those on the perfect crystal, but not any shared ones behind its element's energy."]}}